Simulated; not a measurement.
{"formula": "BaMgPd2", "space_group": "Pmmn", "property": "orbital make-up of the electronic states", "method": {"name": "r²SCAN, with Löwdin's projections of the states", "program": "our DFT code", "known_error": "In our tests on 61 crystals, our DFT code and VASP agreed within 0.05 eV on a centre and 1 point on a share nine times in ten, but another choice of orbitals often changes a share by 10 to 60% of itself, and typically moves a centre by 0.1 eV, or by 0.3 for an early metal's d and 0.7 for a metal's p."}, "notes": ["Our DFT code projects the states on free atoms' orbitals, made orthogonal by Löwdin's method, and our own script averages over energy, so counts and shares are approximate.", "A shell's centre is the mean energy of the middle 80% of its filled states, over all its element's atoms, and its marks are the means around their 10% and 90% points. Its count includes its share of the bonds, so a formally empty shell has one too.", "Energies are from the Fermi level, and states are counted down to −12 eV, or −17 for Ba 5p. A shell may have gaps between its marks, so its centre is a mean and needn't be a level. Weight in a distant band can pull a mark far out, and the centre too.", "Densities of states are of both spins, and are converged to about 5%, except beside narrow peaks and in dips. Those at the Fermi level are averaged over about 0.1 eV, so beside a steep edge they take in its tail.", "The empty d shell of Ba is projected on for the shares, and not for the counts.", "The d shell of Ba is wide enough to take in part of the neighbours' states, so its weight at the Fermi level can be too high.", "These states are calculated without spin–orbit coupling, which would split Ba 5p."], "caution": "Some of these results are doubtful; see the notes after them.", "structure": {"origin_choice": 2, "cell": {"a": 4.528, "b": 7.228, "c": 6.165}, "sites": [["Ba", "2a", 0.25, 0.25, 0.1442], ["Mg", "2b", 0.25, 0.75, 0.3813], ["Pd", "4e", 0.25, 0.0547, 0.6281]], "relaxed_in": "r²SCAN", "starting_structure": "a calculated one from the Alexandria database"}, "values": {"filled_shells": {"Ba 5p": {"electrons_per_atom": 6.0, "centre_eV": -13.7, "lower_mark_eV": -13.8, "upper_mark_eV": -13.6}, "Pd 4d": {"electrons_per_atom": 9.7, "centre_eV": -2.58, "lower_mark_eV": -3.6, "upper_mark_eV": -1.5}}, "states_at_the_fermi_level_per_eV_per_atom": 0.39, "mean_states_per_eV_per_atom_in_ranges_from_the_fermi_level": {"−1.5 to 0 eV": 0.52, "−0.3 to 0 eV": 0.34, "0 to 0.3 eV": 0.36, "0 to 1.5 eV": 0.48}, "shares_at_the_fermi_level_percent": {"Ba 5d": 34, "Pd 4d": 15, "the rest": 51}, "states_at_the_fermi_level_per_eV_per_atom_of_its_element": {"Ba 5d": 0.53, "Pd 4d": 0.12}}, "ground_state": {"method": "r²SCAN", "program": "our DFT code", "energy_above_hull_meV_per_atom": 72, "magnetic_order": "none"}, "notes_on_the_results": {"notes": ["Within 1.5 eV of the Fermi level the density of states, per eV and atom and averaged over about 0.1 eV, is highest (1.67) at the lower end of that range. Within 1.5 eV of the Fermi level it is lowest (0.25) at −1.15 eV.", "The rest of the states lies in shells that aren't named, such as most elements' outer s, or in no orbital, as between the atoms. At the Fermi level it is so large that the named shells are a poor description. Most metals' empty p shells aren't projected on, so their neighbours' counts and shares take in part of that weight."]}, "run_times": {"this_property": ["Our DFT code, r²SCAN single point with density of states, 2 runs (8 atoms, 240 k-points, 1,485-point k-mesh for the density of states): 29 to 32 s each on 16 vCPUs (Intel Xeon).", "Of these, the runs added for the analysis of the shells (methods run: r²SCAN) used 7.7 vCPU-minutes.", "Of these, the runs added for the analysis of the Fermi level (methods run: r²SCAN) used 8.5 vCPU-minutes.", "A calculation may also rest on runs that weren't added for it."]}}